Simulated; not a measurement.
{"formula": "Ni2Pt9Ag", "space_group": "P4/mmm", "property": "magnetocrystalline anisotropy and orbital moments", "method": {"name": "r²SCAN with spin–orbit coupling, in the projected form, by second variation, summed by tetrahedra", "program": "dft", "known_error": "On 20 ferromagnetic metals in our tests, given their measured structures and orders, it had the measured easy direction for 16 and the anisotropy constant within a factor of two for 10, but another order can reverse its sign. r²SCAN has no unique form for spins that can tilt. On 60 random magnets with small cells, in the DFT code but with smearing, older PAW data and coarser k-meshes, the spin–orbit part in its multicollinear form, which we trust less, differed from the projected form's by a median of 21%, and had the other sign for 6. In the projected form, second variation came within 10% of self-consistent runs for 56 of the 58 of those that had both."}, "notes": ["With so heavy an element, second variation can be a third off a self-consistent result.", "The anisotropy is for 0 K, and includes the dipolar energy. We haven't tested the orbital moments against measurements.", "The remaining notes are on the crystal's structure and ground state.", "r²SCAN can give a metal moments that are too large, or that the real one lacks, and can choose the wrong order."], "values": {"anisotropy_constant_MJ_per_m3": -0.54, "anisotropy_energy_meV_per_magnetic_atom": -0.3, "easy_plane_at_right_angles_to": "c", "direction_is_clear_of_the_k_point_error": true, "orbital_moments_μB": {"spins along c": {"Ni": 0.024}, "spins along a": {"Ni": 0.019}}}, "structure": {"cell": {"a": 3.891, "c": 11.676}, "sites": [["Ni", "2g", 0, 0, 0.3367], ["Pt", "1c", 0.5, 0.5, 0], ["Pt", "2e", 0, 0.5, 0.5], ["Pt", "2h", 0.5, 0.5, 0.3375], ["Pt", "4i", 0, 0.5, 0.1758], ["Ag", "1a", 0, 0, 0]], "relaxed_in": "r²SCAN", "starting_structure": "a calculated one from the Alexandria database"}, "ground_state": {"method": "r²SCAN", "program": "dft", "energy_above_hull_meV_per_atom": 33, "magnetic_order": "antiferromagnetic"}, "notes_on_the_results": {"notes": ["In the calculated order, spins are opposed in all of the Ni–Ni pairs at 3.81 Å and in all at 3.89 Å. The real crystal's pattern can be another.", "Spin–orbit coupling is added to the collinear state by second variation. In r²SCAN the spin moments within atomic spheres are Ni ±1.10 μB.", "The spins lie in the plane at right angles to c. Along c they cost 0.298 meV per magnetic atom more, so K = −0.54 MJ/m³, to within about 0.03 from the k-points and how they are summed.", "In meV per magnetic atom, the energy along a less that along c is made of −0.335 from spin–orbit coupling in second variation with smearing, +0.036 from removing the smearing and +0.001 from the dipolar fields between the atoms (without a sample's shape). Half the change in each element's spin–orbit energy is Ni +0.241, Pt −0.427, Ag +0.023. That splits what two elements cause together equally between them, and would add up to the first part if second order were exact. Here the shares add up to −0.163, which is far from it, so they are at best a rough guide to which element causes the anisotropy.", "Orbital moments are means over a site's atoms, projected on orthogonalised (Löwdin) atomic orbitals, in second variation, and positive where parallel to the atom's spin.", "The dipolar part is summed over the spin density of the run without spin–orbit coupling. It leaves out each atom's field on itself, taking an atom to be all the points that lie nearest to it.", "In its projected form, r²SCAN sees the spin density only along the direction that is being tested, so a tilt of the spins away from that direction has no exchange field.", "By the DFT code's own check, second variation's spin–orbit part may be off even in sign, through terms of higher order in the coupling or too coarse a k-mesh.", "By the DFT code's own check, the state without spin–orbit coupling may be unstable. No lower one was sought, and it could have another anisotropy.", "The finest k-mesh has 1,024 points. The directions' energies are summed on it by tetrahedra, which have no smearing but converge more slowly with the k-mesh. The density, the spin and orbital moments and the elements' shares have a Gaussian smearing of 0.1 eV. The PAW data and the cutoff, of 627 eV, are the defaults of the DFT code."]}, "run_times": {"this_property": ["r²SCAN single point (24 atoms, 128 k-points, spin-polarised): 1.8 min on 8 vCPUs (Intel Xeon).", "NumPy and SciPy, dipolar sum over the spin density: 24 s on 8 vCPUs (Intel Xeon).", "r²SCAN single point with force-theorem magnetic anisotropy, continued from the converged state, 2 runs (24 atoms, 128 k-points, spin-polarised): 7.9 min and 18 min (1,024-point k-mesh for the non-self-consistent bands) on 8 vCPUs (Intel Xeon).", "Together these used 3.7 vCPU-hours."]}}